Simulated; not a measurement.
{"formula": "Nb3Rh4Pd", "space_group": "Pmma", "property": "relaxed structure and formation energy", "method": {"name": "r²SCAN", "program": "dft", "known_error": "On alloys and other crystals with few anions or none in our tests, it missed measured formation enthalpies by 0.05 eV per atom and volumes by 1.5% on average. Its competing phases and elements may have used any of our builds. Put on one zero, their energies agreed within 0.13 meV per atom in nine of ten, but about one magnetic run in fifty ended in another state."}, "notes": ["A learned potential took the relaxation's first steps, and DFT finished it. No distortion of lower symmetry was looked for, except any that an order of spins or orbitals brings, so the crystal may be unstable against one.", "The hull is built from a list of measured and predicted phases of these elements, in the same method. Most of those were relaxed by a learned potential and then loosely by DFT, which in a few left the potential's cell as it was.", "In our tests the cohesive energies of 22 transition metals missed by 0.4 eV per atom on average, and a compound carries its elements' errors in proportion.", "The states at the Fermi level are averaged over about 0.1 eV.", "A label such as Nb1 counts that element's sites, in the structure's order.", "The formation energy is relative to bcc Nb, fcc Rh and fcc Pd (ferromagnetic in r²SCAN, unlike the real metal; the moments lower that metal by about 10 meV per Pd atom).", "Our list of phases has no other structure of this formula, so none was compared."], "values": {"formation_energy_eV_per_atom": -0.449, "energy_above_hull_meV_per_atom": 49, "cohesive_energy_eV_per_atom": 6.09, "band_gap_eV": 0.0, "states_at_fermi_level_per_eV_per_atom": 0.65, "unenhanced_sommerfeld_coefficient_mJ_per_K2_per_mol_of_atoms": 1.54, "density_g_per_cm3": 10.88, "volume_Å3_per_atom": 15.2, "magnetic_order": "none", "dimensions_of_bonding": 3, "is_polar": false, "nearest_neighbours_Å": {"Nb–Rh": 2.71, "Rh–Pd": 2.73}, "neighbours": {"Nb1": "8 Rh (4 at 2.77 and 4 at 2.79 Å), 2 Pd at 2.82 Å and 2 Nb at 2.86 Å [cuboctahedron]", "Nb2": "8 Rh (2 at 2.71, 4 at 2.72 and 2 at 2.91 Å) and 4 Nb (2 at 2.83 and 2 at 2.86 Å) [anticuboctahedron]", "Nb3": "8 Rh (2 at 2.71, 4 at 2.76 and 2 at 2.84 Å), 2 Pd at 2.75 Å and 2 Nb at 2.83 Å [anticuboctahedron]", "Rh1": "6 Nb (2 at 2.72, 2 at 2.76 and 2 at 2.79 Å), 2 Pd at 2.79 Å and 4 Rh (2 at 2.79, 1 at 2.81 and 1 at 2.83 Å) [cuboctahedron]", "Rh2": "6 Nb at 2.71 to 2.91 Å, 2 Pd at 2.73 Å and 4 Rh (1 at 2.74, 2 at 2.79 and 1 at 2.90 Å) [anticuboctahedron]", "Pd": "8 Rh (4 at 2.73 and 4 at 2.79 Å) and 4 Nb (2 at 2.75 and 2 at 2.82 Å) [cuboctahedron]"}, "lowest_mixture_of_other_formulas": [{"formula": "NbRh", "space_group": "P4/mmm", "share_of_atoms": 0.438, "formation_energy_eV_per_atom": -0.452, "structure_is_from": "the Materials Project"}, {"formula": "NbRh3", "space_group": "P6_3/mmc", "share_of_atoms": 0.375, "formation_energy_eV_per_atom": -0.582, "structure_is_from": "the Materials Project"}, {"formula": "NbPd2", "space_group": "Immm", "share_of_atoms": 0.188, "formation_energy_eV_per_atom": -0.436, "structure_is_from": "the Materials Project"}], "energy_above_that_mixture_meV_per_atom": 49}, "structure": {"cell": {"a": 8.948, "b": 5.642, "c": 4.817}, "sites": [["Nb", "2a", 0, 0, 0], ["Nb", "2e", 0.25, 0, 0.3698], ["Nb", "2f", 0.25, 0.5, 0.3309], ["Rh", "4h", 0, 0.251, 0.5], ["Rh", "4k", 0.25, 0.2572, 0.8462], ["Pd", "2b", 0, 0.5, 0]], "relaxed_in": "r²SCAN", "before_relaxation": {"source": "a calculated one from the Alexandria database", "space_group": "Pmma", "cell": {"a": 9.027, "b": 5.696, "c": 4.858}, "sites": [["Nb", "2a", 0, 0, 0], ["Nb", "2e", 0.25, 0, 0.3671], ["Nb", "2f", 0.25, 0.5, 0.3334], ["Rh", "4h", 0, 0.251, 0.5], ["Rh", "4k", 0.25, 0.2566, 0.8473], ["Pd", "2b", 0, 0.5, 0]]}}, "notes_on_the_results": {"notes": ["No lower state came from starting with parallel or opposed spins."]}, "run_times": {"relaxation_and_ground_state": ["The learned potential PET-MAD, first guess at the structure, which DFT may not use (16 atoms): 13 s on 4 vCPUs (AMD EPYC).", "r²SCAN single point, 2 runs (16 atoms): 18 s (144 k-points, light settings) and 70 s (36 k-points, spin-polarised) on 4 vCPUs (Intel Xeon).", "r²SCAN single point, 9 runs: from 12 s (16 atoms, 144 k-points, spin-polarised, light settings) to 55 s (32 atoms, 72 k-points, spin-polarised, light settings) on 16 vCPUs (Intel Xeon), summing to 3.8 min.", "r²SCAN relaxation (16 atoms, 180 k-points, 6 steps): 22 s on 16 vCPUs (Intel Xeon).", "r²SCAN single point with band energies (16 atoms, 180 k-points, bands at 195 k-points): 23 s on 16 vCPUs (Intel Xeon).", "Together these used 79 vCPU-minutes."]}}